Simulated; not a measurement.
{"material": "amorphous Si₄₂Al₃₈B₂₀ oxide", "family": "silicate glasses and oxynitrides", "design": {"base": "Si", "second": "Al", "second_percent": 38, "third": "B", "third_percent": 20, "fourth": null, "fourth_percent": 0, "nitrogen": 0}, "nominal_atomic_percent": {"Al": 14.02, "B": 7.38, "O": 63.1, "Si": 15.5}, "method": "The learned potential PET-MAD-S 1.6 cooled 6 melts of about 102 atoms (starting temperature 4000 to 4400 K) at 110 to 120 K/ps, with its pressure corrected to DFT's, to 45% of their starting temperature, and then to 300 K in a few ps. r²SCAN+rVV10 then relaxed each glass's atoms and volume at 0 K. Springs kept the hot anions from pairing. So fast a quench leaves more disorder than a real glass has, and the composition may really crystallise or unmix. VASP then calculated the cells in r²SCAN+rVV10 at one k-point, without spin. A cell counts as relaxed if no force is over 0.15 eV/Å. A learned potential proposes how the ions follow a strain or a field, and directions in which it slides are pinned. That can leave one cell's modulus a fifth too high. The moduli are Voigt's averages, an upper bound. Neighbours are counted within 1.32 times the cation's usual distance to its three nearest anions, and their means are over the cations. The mean bond length averages each kind of bond's median. The formation energy is from the elements' crystals and molecules, whose runs had their own cutoff and k-meshes, with no correction. The electrons' responses are plain r²SCAN's. The spectrum is of independent electrons on a finer mesh, with the empty bands raised by HSE06's shift. Tauc's line is fitted where α is 30,000 to 200,000 per cm, and no gap is given where it ends well below the cells' lowest transitions. The index is at 633 nm, from ε∞ in a finite field, with that spectrum's dispersion.", "check_against_measurements": {"summary": "Against measurements on dense films and bulk glasses of oxides and oxynitrides, this method's mean error, and its root-mean-square error in a change, were: density 1% low and 5% (45 cases); Young's modulus 18% low and 21% (29 cases); index 1% high and 3% (34 cases); dielectric constant κ 3% low and 37% (76 cases); Tauc gap 13% low and 23% (31 cases, and 1 with no value). Over amorphous materials of all sorts, they were 1% high and 2% for 50 bond lengths, and 1% high and 13% for 53 coordination numbers. No formation energy or thermal conductivity was compared.", "properties": {"density": {"bar": "met", "least_change_taken_as_resolved": "12%"}, "Young's modulus": {"bar": "missed, with an error in a change of 21% (23% among films), against a bar of 11% and 64% for predicting no change", "least_change_taken_as_resolved": "26%"}, "refractive index": {"bar": "missed, with an error in a change of 4.1% among films, against a bar of 3.5% and 19% for predicting no change", "least_change_taken_as_resolved": "7%"}, "dielectric constant κ": {"bar": "missed, with an error in a change of 37% (45% among films), against a bar of 15% and 90% for predicting no change", "least_change_taken_as_resolved": "57%"}, "Tauc gap": {"bar": "missed, with an error in a change of 23%, against a bar of 9% and 39% for predicting no change", "least_change_taken_as_resolved": "26%"}, "mean bond length": {"bar": "missed, with an error in a change of 2.7% among films, against a bar of 2% and 22% for predicting no change", "least_change_taken_as_resolved": "4%"}, "mean coordination number": {"bar": "missed, with an error in a change of 13% (15% among films), against a bar of 10% and 69% for predicting no change", "least_change_taken_as_resolved": "17%"}}}, "density_g_per_cm3": {"mean": 2.361, "standard_error": 0.039, "cells": 6}, "youngs_modulus_gpa": {"mean": 77.311, "standard_error": 3.355, "cells": 6}, "refractive_index": {"mean": 1.523, "standard_error": 0.008, "cells": 4}, "static_dielectric_constant": {"mean": 5.072, "standard_error": 0.218, "cells": 4}, "tauc_gap_ev": {"mean": 6.724, "standard_error": 0.065, "cells": 4}, "mean_coordination": {"mean": 3.947, "standard_error": 0.027, "cells": 6}, "mean_bond_length_angstrom": {"mean": 1.65, "standard_error": 0.005, "cells": 6}, "formation_energy_ev_per_atom": {"mean": -2.933, "standard_error": 0.006, "cells": 6}, "reuss_lower_bound_on_youngs_modulus_gpa": 69.847, "neighbours": {"Al": {"O": {"number": 4.349, "median_distance_angstrom": 1.786}}, "B": {"O": {"number": 3.043, "median_distance_angstrom": 1.371}}, "O": {"Al": {"number": 0.964, "median_distance_angstrom": 1.786}, "B": {"number": 0.361, "median_distance_angstrom": 1.371}, "Si": {"number": 0.985, "median_distance_angstrom": 1.619}}, "Si": {"O": {"number": 4.021, "median_distance_angstrom": 1.619}}}, "spectrum": {"note": "Near and below the gap it includes the defect states that so fast a quench leaves.", "photon_energy_ev": [5.7, 6.2, 6.7, 7.2, 7.7, 8.2, 8.7, 9.2, 9.7], "epsilon_2": [0.0, 0.003, 0.02, 0.073, 0.161, 0.311, 0.495, 0.742, 1.053]}, "notes_on_the_results": {"remarks": ["HSE06's highest filled and lowest empty levels at Γ, which may be a defect's, lie 6.17, 5.63, 6.21, 6.28 eV apart in the cells. It puts the six levels on each side of the gap 1.14 eV further apart, on average, than r²SCAN does.", "Tauc's line is fitted to the cells' mean r²SCAN spectrum of independent electrons, raised by that much, where α is 30,000 to 200,000 cm⁻¹. α first reaches 10,000 cm⁻¹ at 7.05 eV and 100,000 cm⁻¹ at 8.50 eV.", "The cells' own indices are 1.502, 1.542, 1.525, 1.524, and those cells' mean density is 2.400 g/cm³."]}, "run_times": ["melt and quench on the learned potential PET-MAD-S 1.6 (with VASP's single points, to correct its pressure), 6 runs (100 to 103 atoms): 7,105 to 9,370 s each on 4 vCPUs (AMD EPYC).", "r²SCAN+rVV10 relaxation in VASP, 6 runs (100 to 103 atoms): 163 to 798 s each on 16 vCPUs (AMD EPYC).", "r²SCAN response to a field in VASP, 4 runs (100 to 103 atoms): 903 to 1,443 s each on 16 vCPUs (AMD EPYC).", "r²SCAN response to a field in VASP (again, by damped steps, as the Born charges had missed their sum rule), 3 runs (103 atoms): 1,242 to 2,141 s each on 16 vCPUs (AMD EPYC, Intel Xeon).", "r²SCAN+rVV10 force constants in VASP, 4 runs (100 to 103 atoms): 619 to 749 s each on 16 vCPUs (AMD EPYC, Intel Xeon).", "r²SCAN+rVV10 elastic constants in VASP, 6 runs (100 to 103 atoms): 841 to 1,292 s each on 16 vCPUs (AMD EPYC, Intel Xeon).", "HSE06 levels in VASP, 4 runs (100 to 103 atoms): 108 to 157 s each on 16 vCPUs (AMD EPYC).", "r²SCAN optical spectrum in VASP, 4 runs (100 to 103 atoms): 651 to 762 s each on 16 vCPUs (AMD EPYC)."]}